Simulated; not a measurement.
{"material": "amorphous SiO₂/largely crystalline HfO₂ with an oxide layer of 75% Ba and 25% Lu", "family": "dipole layers between amorphous silica and largely crystalline hafnia", "design": {"dopant": "Ba", "codopant": "Lu", "share": 25}, "added_cations_1e14_per_cm2": {"Ba": 5.44, "Lu": 1.81}, "method": "Learned potentials made this structure. NEP89 quenched the two films, and PET-MAD relaxed them, and then, with every mass set to 25 u, melted the middle of the stack at 5000 K, held it at 3200 K for 4.5 ps, cooled it to 1400 K in 9 ps and then to 100 K, and relaxed it. r²SCAN at 500 eV (PAW, Γ point, dipole correction) then relaxed it for up to 12 steps, towards 0.12 eV/Å. Atoms tagged 0 stayed where the potentials put them, and those tagged 2 moved as one body. The undoped stacks' and crystalline oxides' values were calculated beforehand in the DFT code, with the same PAW files. A threshold shift is the vacuum step of a blank, which is the same stack with a layer of HfO₂, less this stack's.", "check_against_measurements": "This method missed its check: for six elements, differences between mean shifts were 0.32 V off, where 0.25 was allowed and predicting no change gives 0.44. That supports a large change's direction, and not its size. The other quantities are unchecked. No measured shift was compared for Ba. No measured shift was compared for Lu.", "limits": "There is no silicon channel, gate metal or fixed charge, and the layer was put at the interface by hand. The potentials have no explicit long-range electrostatics. PET-MAD's energies favour large dipoles more than r²SCAN's do, so it probably exaggerates differences between layers. The slab's free faces can set its gap. The melt's height is fixed by an assumed volume for each oxide, which the added thickness mostly repeats.", "note": "This is one small glass. Its step scatters from glass to glass by 0.6 to 1.2 V, depending on the layer, so only the mean of many is a prediction. A state's shares are as the DFT code divides it among the atoms, and another division would give other shares.", "zero_of_the_shifts": "The blank only adds HfO₂ to HfO₂, which should shift nothing, yet its vacuum step lies 0.26 ± 0.05 V from that of the stack with no layer, for an unknown cause. So the zero of these shifts is unsure by about that much, and those from the blank were mostly more negative than the measured ones.", "threshold_shift_of_all_cells_V": {"mean": -1.091, "standard_error": 0.083, "cells": 128, "mean_from_the_stack_with_no_layer": -0.827}, "r2SCAN": {"vacuum_step_hafnia_less_silica_eV": -1.283, "slab_gap_eV": 3.941, "highest_filled_state_shares": {"O": 0.88, "Si": 0.0, "Hf": 0.03, "Ba": 0.03, "Lu": 0.06}, "lowest_empty_state_shares": {"O": 0.38, "Si": 0.0, "Hf": 0.62, "Ba": 0.0, "Lu": 0.0}, "threshold_shift_V": 0.535, "largest_force_left_eV_per_angstrom": 0.052, "dopants": {"Ba": {"effective_coordination_number": 5.21, "oxygen_bond_angstrom": 2.694, "share_of_its_oxygens_on_Si": 0.39, "share_of_its_oxygens_on_Hf": 0.65}, "Lu": {"effective_coordination_number": 4.85, "oxygen_bond_angstrom": 2.192, "share_of_its_oxygens_on_Si": 0.0, "share_of_its_oxygens_on_Hf": 0.9}}, "Si_O_Si_bridges": 45, "oxygens_on_one_Si": 6, "O_O_bonds": 0}, "structure_from_the_learned_potentials": {"cell_angstrom": [10.5, 10.5, 29.0], "elements": "O Si Si O Si Si O O O O O O O O Si Si O Si O O Si O Si O O O O O O O O O Si Si Si Si O Si O O O O O O O O O Si Si Si O O Si O Si Si Si O O Si O Si O O O O O O O O Si O O O O Hf O Hf Hf O O Hf O O Hf O O O O O O O O O Hf O O O O Hf Hf O Hf Hf Hf O O Hf O Hf O O Hf Hf Hf O Hf O Hf Hf O Hf O O O O O O O O O O O O Hf O O Hf O O Hf Hf O O Ba Ba O Ba Lu O O O Ba Ba Lu Ba O O O O O", "tags": "00111101010010011110101010000111100000111001111110000100010111100000100121211221211121122222111212121221122221222221121211111112212111122221121211111111111111111", "positions_angstrom": [[3.792, 8.636, 7.416], [7.759, 6.128, 5.683], [9.736, 1.123, 9.165], [5.014, 9.572, 11.919], [10.486, 8.736, 8.681], [0.99, 8.469, 11.521], [2.529, 9.743, 5.487], [3.993, 5.144, 9.623], [0.84, 8.974, 7.29], [9.638, 7.346, 8.754], [9.82, 1.981, 7.818], [0.315, 0.647, 5.798], [1.044, 8.663, 9.91], [5.934, 2.507, 5.392], [5.158, 8.145, 8.157], [3.32, 1.726, 11.777], [7.92, 3.616, 11.738], [3.126, 1.527, 8.75], [3.32, 3.353, 11.462], [5.305, 6.587, 7.775], [0.455, 0.894, 11.806], [7.894, 6.068, 7.294], [0.859, 5.576, 12.08], [7.062, 10.428, 5.347], [6.28, 0.354, 9.904], [6.581, 5.103, 5.235], [7.075, 1.338, 7.544], [5.059, 8.904, 5.109], [7.426, 7.683, 5.274], [5.225, 8.388, 9.73], [7.422, 8.805, 11.243], [4.451, 1.502, 12.878], [7.906, 3.417, 10.108], [0.003, 4.905, 5.822], [1.467, 10.311, 6.571], [2.9, 5.617, 5.616], [6.392, 8.9, 7.414], [5.436, 4.038, 5.7], [1.561, 5.106, 10.63], [2.376, 8.407, 12.27], [8.636, 1.973, 9.962], [0.161, 3.307, 5.668], [8.515, 2.015, 5.496], [6.418, 2.998, 9.533], [0.124, 9.795, 12.108], [0.506, 1.157, 10.195], [2.58, 3.076, 8.941], [9.173, 3.285, 12.798], [6.098, 1.525, 8.818], [7.073, 1.446, 5.926], [10.377, 5.223, 7.42], [4.625, 1.343, 8.124], [3.629, 8.592, 5.78], [8.62, 4.742, 9.4], [6.535, 8.962, 5.775], [9.963, 1.967, 6.198], [4.356, 5.309, 8.039], [1.881, 1.308, 12.418], [9.2, 5.596, 5.1], [2.778, 4.142, 10.154], [3.335, 1.005, 10.292], [6.081, 9.456, 10.718], [9.506, 10.041, 8.848], [1.372, 5.433, 5.148], [4.016, 4.548, 5.029], [2.956, 5.472, 7.241], [5.168, 4.098, 7.315], [2.117, 0.875, 7.645], [10.266, 4.445, 12.459], [3.246, 7.139, 5.208], [9.157, 5.873, 8.273], [9.801, 1.78, 12.491], [4.242, 7.544, 23.971], [0.831, 9.799, 16.361], [0.745, 10.358, 23.926], [7.409, 7.883, 18.578], [4.045, 2.151, 16.416], [0.744, 3.739, 22.436], [4.245, 8.99, 22.449], [2.338, 1.478, 18.396], [5.996, 5.154, 21.955], [4.092, 2.784, 18.268], [7.991, 5.948, 18.804], [2.763, 9.451, 18.091], [4.243, 3.738, 22.439], [8.702, 3.229, 14.302], [4.15, 9.232, 20.333], [5.996, 10.403, 21.965], [0.743, 5.104, 23.912], [7.742, 10.358, 23.926], [7.746, 5.105, 23.912], [2.494, 5.152, 21.956], [7.773, 3.715, 20.338], [2.395, 6.955, 19.132], [2.605, 0.071, 19.785], [7.741, 2.3, 23.967], [3.504, 10.108, 15.085], [7.741, 7.545, 23.97], [7.638, 0.978, 19.352], [5.993, 6.4, 23.541], [6.279, 4.917, 19.651], [4.242, 2.298, 23.97], [0.744, 8.992, 22.452], [2.406, 0.671, 16.424], [9.538, 3.354, 19.407], [2.495, 2.624, 22.154], [9.494, 7.877, 22.16], [7.744, 8.991, 22.45], [9.493, 10.404, 21.97], [6.013, 0.034, 19.866], [5.993, 7.877, 22.158], [2.493, 10.405, 21.967], [9.493, 6.399, 23.542], [9.492, 1.157, 23.551], [2.493, 6.4, 23.541], [0.8, 9.542, 20.134], [2.44, 5.096, 19.784], [0.744, 2.3, 23.966], [9.308, 10.369, 19.84], [5.993, 1.153, 23.548], [9.217, 8.957, 18.392], [4.123, 7.961, 18.519], [4.585, 5.462, 14.436], [4.479, 1.3, 19.698], [6.772, 0.376, 14.376], [10.173, 1.525, 19.205], [7.624, 9.089, 20.38], [9.493, 2.625, 22.156], [4.248, 10.356, 23.923], [0.155, 6.746, 16.594], [4.245, 5.104, 23.912], [5.682, 8.156, 14.106], [9.412, 3.778, 17.54], [0.749, 4.076, 20.23], [5.724, 6.71, 15.465], [9.494, 5.152, 21.954], [5.992, 2.625, 22.155], [7.742, 3.739, 22.437], [2.494, 7.878, 22.159], [5.61, 6.799, 19.298], [5.061, 10.202, 13.825], [2.494, 1.155, 23.549], [4.18, 7.222, 16.699], [0.744, 7.544, 23.97], [2.126, 7.912, 14.852], [8.268, 8.871, 13.482], [5.831, 9.25, 18.321], [6.06, 3.203, 14.517], [0.703, 8.331, 17.898], [7.208, 5.371, 15.347], [1.268, 1.982, 15.593], [2.756, 4.264, 18.038], [2.254, 4.268, 15.424], [4.334, 6.794, 12.076], [8.768, 5.68, 16.716], [9.421, 1.489, 16.128], [0.137, 7.073, 11.858], [7.385, 7.561, 16.656], [5.822, 3.833, 18.109], [1.95, 5.715, 13.223], [4.236, 4.171, 20.248]]}, "structure_after_r2SCAN": {"cell_angstrom": [10.5, 10.5, 29.0], "elements": "O Si Si O Si Si O O O O O O O O Si Si O Si O O Si O Si O O O O O O O O O Si Si Si Si O Si O O O O O O O O O Si Si Si O O Si O Si Si Si O O Si O Si O O O O O O O O Si O O O O Hf O Hf Hf O O Hf O O Hf O O O O O O O O O Hf O O O O Hf Hf O Hf Hf Hf O O Hf O Hf O O Hf Hf Hf O Hf O Hf Hf O Hf O O O O O O O O O O O O Hf O O Hf O O Hf Hf O O Ba Ba O Ba Lu O O O Ba Ba Lu Ba O O O O O", "tags": "00111101010010011110101010000111100000111001111110000100010111100000100121211221211121122222111212121221122221222221121211111112212111122221121211111111111111111", "positions_angstrom": [[3.792, 8.636, 7.416], [7.759, 6.128, 5.683], [9.712, 1.12, 9.16], [4.972, 9.663, 11.854], [10.466, 8.747, 8.662], [0.948, 8.51, 11.479], [2.529, 9.743, 5.487], [3.975, 5.137, 9.616], [0.84, 8.974, 7.29], [9.634, 7.35, 8.741], [9.82, 1.981, 7.818], [0.315, 0.647, 5.798], [1.03, 8.715, 9.877], [5.934, 2.507, 5.392], [5.158, 8.145, 8.157], [3.273, 1.752, 11.748], [7.9, 3.645, 11.71], [3.124, 1.538, 8.734], [3.199, 3.374, 11.433], [5.305, 6.587, 7.775], [0.42, 0.906, 11.799], [7.894, 6.068, 7.294], [0.825, 5.62, 11.956], [7.062, 10.428, 5.347], [6.312, 0.357, 9.882], [6.581, 5.103, 5.235], [7.075, 1.338, 7.544], [5.059, 8.904, 5.109], [7.426, 7.683, 5.274], [5.243, 8.392, 9.724], [7.397, 8.815, 11.285], [4.435, 1.586, 12.827], [7.892, 3.423, 10.086], [0.003, 4.905, 5.822], [1.467, 10.311, 6.571], [2.9, 5.617, 5.616], [6.392, 8.9, 7.414], [5.436, 4.038, 5.7], [1.482, 5.124, 10.499], [2.341, 8.468, 12.206], [8.611, 1.977, 9.947], [0.161, 3.307, 5.668], [8.515, 2.015, 5.496], [6.4, 3.008, 9.522], [0.067, 9.812, 12.09], [0.479, 1.159, 10.187], [2.569, 3.084, 8.89], [9.16, 3.33, 12.759], [6.096, 1.529, 8.813], [7.073, 1.446, 5.926], [10.377, 5.223, 7.42], [4.625, 1.343, 8.124], [3.629, 8.592, 5.78], [8.611, 4.747, 9.389], [6.535, 8.962, 5.775], [9.963, 1.967, 6.198], [4.356, 5.309, 8.039], [1.859, 1.283, 12.406], [9.2, 5.596, 5.1], [2.722, 4.156, 10.1], [3.309, 1.025, 10.274], [6.085, 9.477, 10.711], [9.474, 10.044, 8.823], [1.372, 5.433, 5.148], [4.016, 4.548, 5.029], [2.956, 5.472, 7.241], [5.168, 4.098, 7.315], [2.117, 0.875, 7.645], [10.263, 4.478, 12.397], [3.246, 7.139, 5.208], [9.157, 5.873, 8.273], [9.782, 1.821, 12.476], [4.134, 7.919, 23.719], [0.772, 9.958, 16.141], [0.636, 10.733, 23.674], [7.322, 8.19, 18.302], [3.957, 2.382, 16.195], [0.636, 4.113, 22.184], [4.136, 9.365, 22.197], [2.237, 1.758, 18.149], [5.888, 5.528, 21.702], [3.979, 3.084, 18.021], [7.879, 6.254, 18.562], [2.672, 9.735, 17.875], [4.135, 4.112, 22.186], [8.676, 3.324, 14.257], [4.074, 9.572, 20.091], [5.888, 10.778, 21.712], [0.635, 5.478, 23.659], [7.633, 10.732, 23.674], [7.638, 5.48, 23.659], [2.386, 5.527, 21.703], [7.641, 4.04, 20.092], [2.309, 7.247, 18.891], [2.51, 0.383, 19.546], [7.633, 2.675, 23.715], [3.49, 10.226, 14.978], [7.633, 7.919, 23.718], [7.584, 1.303, 19.091], [5.885, 6.775, 23.289], [6.161, 5.238, 19.402], [4.134, 2.673, 23.717], [0.636, 9.366, 22.199], [2.346, 0.843, 16.219], [9.424, 3.572, 19.231], [2.386, 2.998, 21.902], [9.386, 8.252, 21.908], [7.636, 9.366, 22.198], [9.384, 10.778, 21.718], [5.942, 0.361, 19.6], [5.885, 8.252, 21.906], [2.385, 10.779, 21.715], [9.385, 6.773, 23.289], [9.384, 1.531, 23.298], [2.385, 6.774, 23.289], [0.703, 9.806, 19.914], [2.321, 5.391, 19.525], [0.636, 2.675, 23.714], [9.232, 10.637, 19.607], [5.885, 1.527, 23.296], [9.132, 9.25, 18.133], [4.053, 8.267, 18.309], [4.523, 5.552, 14.336], [4.397, 1.612, 19.432], [6.782, 0.436, 14.328], [10.146, 1.773, 19.028], [7.52, 9.415, 20.12], [9.384, 3.0, 21.904], [4.14, 10.731, 23.671], [0.076, 6.973, 16.418], [4.136, 5.478, 23.66], [5.609, 8.238, 13.978], [9.312, 3.979, 17.374], [0.622, 4.394, 19.987], [5.658, 6.813, 15.329], [9.386, 5.527, 21.702], [5.884, 2.999, 21.903], [7.634, 4.114, 22.185], [2.386, 8.253, 21.907], [5.54, 7.14, 19.101], [5.066, 10.289, 13.754], [2.385, 1.529, 23.297], [4.138, 7.432, 16.546], [0.636, 7.919, 23.718], [2.104, 8.021, 14.742], [8.249, 8.862, 13.557], [5.75, 9.568, 18.055], [6.029, 3.313, 14.44], [0.623, 8.561, 17.721], [7.2, 5.554, 15.135], [1.17, 2.091, 15.362], [2.61, 4.529, 17.795], [2.141, 4.348, 15.175], [4.321, 6.862, 11.982], [8.719, 5.88, 16.548], [9.335, 1.562, 16.02], [0.092, 7.107, 11.765], [7.34, 7.813, 16.394], [5.677, 4.194, 17.825], [1.954, 5.795, 13.052], [4.122, 4.494, 19.995]]}, "run_times": ["melt and quench of 2 cells with the learned potential PET-MAD, 64 runs (161 atoms): 1,954 to 5,116 s each on 4 vCPUs (AMD EPYC, Intel Xeon).", "r²SCAN relaxation, 128 runs (161 atoms): 110 to 1,022 s each on 16 vCPUs (AMD EPYC, Intel Xeon).", "HSE06 single point, 4 runs (161 atoms): 421 to 685 s each on 16 vCPUs (AMD EPYC, Intel Xeon)."]}